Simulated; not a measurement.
{"formula": "La2Zn6In", "space_group": "P-3m1", "property": "electric field gradients and quadrupole couplings", "method": {"name": "r²SCAN", "program": "dft", "known_error": "In our tests on 74 crystals, 83 quadrupole couplings of various elements lay typically 10% from the measured ones, and within 25% four times in five, though small ones can be far off."}, "notes": ["The gradients are for atoms at rest. Vzz is the tensor's principal value of largest size. A coupling is the size of eQVzz/h, for the isotope's tabulated quadrupole moment Q (Stone, IAEA, INDC(NDS)-0833, 2021).", "Spin–orbit coupling is left out, which can move the gradients at and beside In. In our tests it moved some heavy elements' by next to nothing, and Bi's in Bi₂Se₃ by over half."], "caution": "Some of these results are doubtful; see the notes after them.", "structure": {"cell": {"a": 5.971, "c": 5.945}, "sites": [["La", "2d", "1/3", "2/3", 0.1606], ["Zn", "6i", 0.183, 0.817, 0.647], ["In", "1a", 0, 0, 0]], "relaxed_in": "r²SCAN", "starting_structure": "a calculated one from the Alexandria database"}, "values": {"sites": {"La": {"Vzz_1e21_V_per_m2": -2.67, "asymmetry": 0.0, "isotope": "139La", "quadrupole_coupling_size_MHz": 13.3, "highest_NQR_line_MHz": 2.85}, "Zn": {"Vzz_1e21_V_per_m2": 2.33, "asymmetry": 0.71, "isotope": "67Zn", "quadrupole_coupling_size_MHz": 6.86, "highest_NQR_line_MHz": 1.91}, "In": {"Vzz_1e21_V_per_m2": 6.66, "asymmetry": 0.0, "Vzz_axis": "along c", "isotope": "115In", "quadrupole_coupling_size_MHz": 124, "highest_NQR_line_MHz": 20.7}}}, "ground_state": {"method": "r²SCAN", "program": "dft", "energy_above_hull_meV_per_atom": 63, "magnetic_order": "none"}, "notes_on_the_results": {"notes": ["By Löwdin's projections, In's p orbital along the axis of Vzz holds 1.01 electrons, and the two across it 1.04 each on average. These counts move charge from anions to cations, so they compare only between sites with like neighbours, and to about 0.03 electron. In our tests an imbalance of under 0.2 electron followed the gradient poorly.", "At La and Zn, a coarser mesh of k-points may change the gradient by up to a quarter, or by 0.04 × 10²¹ V/m² where it is small."]}, "run_times": {"this_property": ["r²SCAN single point with electric field gradients, 2 runs (9 atoms): 12 s (1,188 k-points) and 20 s (2,688 k-points) on 16 vCPUs (AMD EPYC).", "r²SCAN single point (9 atoms, 675 k-points): 34 s on 4 vCPUs (AMD EPYC).", "Together these used 11 vCPU-minutes."]}}